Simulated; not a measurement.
{"formula": "Nb2SnC", "space_group": "P6_3/mmc", "property": "the bulk modulus, at the volume where the RPA's energy is least", "method": {"name": "the RPA on the bulk modulus, starting from the crystal as relaxed in r²SCAN", "program": "VASP 6.6.1; our DFT code", "by_quantity": ["bulk modulus: RPA"], "in_general": "Exact exchange plus correlation in the random-phase approximation (RPA), on r²SCAN's orbitals (usually PBEsol's with Na), at five volumes, without vibrations. The ground state's method gives the curve's shape. Against measurements listed by Goldzak et al. (2022) and Levämäki et al. (2014), it missed on average by 2% for seven simple insulators, 4% for ten nonmagnetic transition metals and 7% for five soft metals. r²SCAN missed by 3, 8 and 6%. VASP gives the exchange and correlation energies, or our DFT code for a soft metal, and the other repeats them only in a separate check. Our own scripts choose the cells, combine and extrapolate the runs, and fit the curve.", "caveats": ["The error is judged from the energies' scatter and their changes with the settings, and from the error of the volume, on which a modulus depends steeply. It leaves out the RPA's own error."]}, "notes": ["VASP calculated the energy by the RPA, with exact exchange, on r²SCAN's orbitals, at 13.03, 14.40, 15.91, 17.58 and 19.43 Å³ per atom. The cell's shape changes as it does under a slight pressure in r²SCAN. At each volume, r²SCAN relaxed the atoms.", "The exact exchange has a correction for the frozen outer core of Sn, from separate runs with and without those shells in the valence.", "The error is judged from the energies' scatter and their changes with the settings, and from the error of the volume, on which a modulus depends steeply. It leaves out the RPA's own error. The calculations went as far as 50 k-points, with reduced cutoffs on the finest mesh."], "values": {"bulk_modulus_by_the_RPA_in_GPa": 178}, "structure": {"cell": {"a": 3.265, "c": 13.789}, "sites": [["Nb", "4f", "1/3", "2/3", 0.5824], ["Sn", "2c", "1/3", "2/3", 0.25], ["C", "2a", 0, 0, 0]], "relaxed_in": "r²SCAN", "starting_structure": "a calculated one from the Materials Project"}, "notes_on_the_results": {"notes": ["Bulk modulus by the RPA: 178 ± 14 GPa, at zero pressure and without vibrations. That is at 15.64 Å³ per atom, where its energy is least.", "From the same cells r²SCAN gives 164 GPa, at its own 15.91 Å³ per atom, and 180 at the RPA's volume. The two methods' own moduli differ by no more than the error, so this doesn't settle which is the larger.", "At those volumes the RPA's energy lies 348, 68, 0, 105 and 315 meV per atom above the lowest of them, and r²SCAN's figures are 403, 92, 0, 74 and 250.", "r²SCAN's curve is scaled and tilted to fit the RPA's energies, which scatter about it by 2.8 meV per atom. The symmetry is kept, so nothing here tests whether the crystal is stable."], "on_the_method": {"uncertainty_of_the_calculation": {"bulk modulus": "13 GPa"}}}, "run_times": {"this_calculation": ["Our DFT code, r²SCAN relaxation in a fixed cell, 7 runs (8 atoms, 900 k-points): from 4 s (1 step) to 23 s (4 steps) on 16 vCPUs, summing to 71 s."]}}